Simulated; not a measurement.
{"formula": "C14H10CdN6S2", "space_group": "P-1", "property": "relaxed structure and formation energy", "method": {"name": "r²SCAN+rVV10", "program": "dft", "known_error": "On molecular and organic crystals with hydrogen in our tests, none with a Hubbard U, it put 14 formation energies 0.1 eV per atom below their measured enthalpies, and made volumes 5% too small, on average. Its competing phases and elements may have used one too. Put on one zero, their energies agreed within 0.13 meV per atom in nine of ten, but about one magnetic run in fifty ended in another state."}, "notes": ["The hull is built from a list of measured and predicted phases of these elements, in the same method. Most of those were relaxed by a learned potential and then loosely by DFT, which in a few left the potential's cell as it was.", "The formation energy leaves out zero-point energy, which matters with so much hydrogen.", "An organic compound can lie far above the hull and still keep, since its bonds change only over high barriers.", "The groups are judged by their atoms' distances, and leave out bonds to metals.", "A label such as C1 counts that element's sites, in the structure's order.", "The formation energy is relative to hcp Cd, graphite, N₂ molecules, H₂ molecules and orthorhombic S₈.", "Our list of phases has no other structure of this formula, so none was compared.", "The gap in r²SCAN+rVV10 is typically 20 to 30% too narrow, by our tests."], "values": {"formation_energy_eV_per_atom": 0.065, "energy_above_hull_meV_per_atom": 279, "cohesive_energy_eV_per_atom": 5.01, "band_gap_eV": 2.12, "gap_is_direct": false, "least_direct_gap_eV": 2.18, "density_g_per_cm3": 1.93, "volume_Å3_per_atom": 11.44, "magnetic_order": "none", "covalent_groups_of_non_metals_per_formula_unit": {"C12H10N4": 1, "CNS": 2}, "dimensions_of_bonding": 2, "is_polar": false, "nearest_neighbours_Å": {"C–H": 1.08, "C–N": 1.17, "C–C": 1.38, "C–S": 1.64, "Cd–N": 2.3}, "neighbours": {"Cd": "4 N (2 at 2.30 and 2 at 2.36 Å) and 2 S at 2.79 Å [CdN₄S₂ octahedron, angles 86 to 94°]", "C1 and C5": "1 H at 1.08 Å and 2 C at 1.38 to 1.40 Å (C–C–C 119°)", "C2": "3 C (2 at 1.40 and 1 at 1.45 Å)", "C3, C4 and C6": "1 H at 1.08 to 1.09 Å, 1 N at 1.29 to 1.34 Å and 1 C at 1.38 to 1.45 Å (N–C–C 119 to 123°)", "C7": "1 N at 1.17 Å and 1 S at 1.64 Å (N–C–S 179°)", "N1": "2 C at 1.33 and 1.34 Å (118° apart) and 1 Cd at 2.36 Å", "N2": "1 C at 1.17 Å and 1 Cd at 2.30 Å (C–N–Cd 162°)", "N3": "1 C at 1.29 Å and 1 N at 1.38 Å (C–N–N 113°)", "H1, H2, H3, H4 and H5": "1 C at 1.08 to 1.09 Å", "S": "1 C at 1.64 Å and 1 Cd at 2.79 Å (C–S–Cd 102°)"}, "lowest_mixture_of_other_formulas": [{"formula": "C3H6N6", "space_group": "P2_1/c", "share_of_atoms": 0.353, "formation_energy_eV_per_atom": -0.23}, {"formula": "C", "share_of_atoms": 0.353}, {"formula": "(NH4)2S", "space_group": "Fm-3m", "share_of_atoms": 0.194, "formation_energy_eV_per_atom": -0.377, "structure_is_from": "OQMD"}, {"formula": "CdS", "space_group": "P6_3mc", "share_of_atoms": 0.061, "formation_energy_eV_per_atom": -0.786, "structure_is_from": "the Materials Project"}, {"formula": "(NH4)2S5", "space_group": "P2_1/c", "share_of_atoms": 0.038, "formation_energy_eV_per_atom": -0.3, "structure_is_from": "the Materials Project"}], "energy_above_that_mixture_meV_per_atom": 279}, "measured": ["Measured at 294 K: a = 6.035 Å, b = 8.241 Å, c = 8.785 Å, α = 110.30°, β = 100.98° and γ = 93.00° (Halder et al., Dalton transactions, 2015; COD 7035979). The relaxed volume is 5.4% smaller. In the measured cell, the relaxed fractional coordinates put every atom but H within 0.10 Å of its measured place, and every H within 0.22 Å. A measured place of H is often rough, above all where it was found with X-rays, which hardly see H and put it too near the atom that it is bonded to.", "Measured: volume 12.09 Å³/atom (294 K, diffraction)."], "structure": {"cell": {"a": 6.027, "b": 7.908, "c": 8.69, "alpha": 109.84, "beta": 101.44, "gamma": 94.21}, "sites": [["Cd", "1a", 0, 0, 0], ["C", "2i", 0.0836, 0.2871, 0.6393], ["C", "2i", 0.0999, 0.6922, 0.4759], ["C", "2i", 0.1124, 0.7795, 0.6475], ["C", "2i", 0.2221, 0.1071, 0.4064], ["C", "2i", 0.2447, 0.1836, 0.5787], ["C", "2i", 0.2694, 0.5785, 0.4226], ["C", "2i", 0.4904, 0.7855, 0.0125], ["N", "2i", 0.0457, 0.1249, 0.2948], ["N", "2i", 0.3297, 0.1721, 0.0069], ["N", "2i", 0.4262, 0.5554, 0.5348], ["H", "2i", 0.1018, 0.3538, 0.7736], ["H", "2i", 0.2545, 0.7677, 0.7394], ["H", "2i", 0.2603, 0.5131, 0.2881], ["H", "2i", 0.3475, 0.0294, 0.3535], ["H", "2i", 0.3911, 0.1676, 0.6647], ["S", "2i", 0.24, 0.7229, 0.0389]], "relaxed_in": "r²SCAN+rVV10", "before_relaxation": {"source": "a measured one from the Crystallography Open Database", "space_group": "P-1", "cell": {"a": 6.035, "b": 8.241, "c": 8.785, "alpha": 110.3, "beta": 100.98, "gamma": 93}, "sites": [["Cd", "1a", 0, 0, 0], ["C", "2i", 0.0801, 0.2865, 0.6334], ["C", "2i", 0.1001, 0.6929, 0.4786], ["C", "2i", 0.1116, 0.7772, 0.6465], ["C", "2i", 0.218, 0.1069, 0.404], ["C", "2i", 0.2402, 0.1832, 0.5737], ["C", "2i", 0.2711, 0.5793, 0.4251], ["C", "2i", 0.4969, 0.795, 0.0143], ["N", "2i", 0.0442, 0.1245, 0.2924], ["N", "2i", 0.3264, 0.1634, 0.0027], ["N", "2i", 0.4243, 0.5562, 0.5353], ["H", "2i", 0.0933, 0.3413, 0.7473], ["H", "2i", 0.2347, 0.7651, 0.7217], ["H", "2i", 0.2683, 0.5247, 0.3126], ["H", "2i", 0.3288, 0.0399, 0.3648], ["H", "2i", 0.3612, 0.1654, 0.6467], ["S", "2i", 0.2441, 0.7342, 0.0392]]}}, "notes_on_the_results": {"notes": ["DFT reaches this structure both by itself and after a learned potential has taken the relaxation's first steps. No distortion of lower symmetry was looked for, except any that an order of spins or orbitals brings, so the crystal may be unstable against one.", "Its volume ends 5% smaller than in the measured structure from which it began. The calculation leaves out thermal and zero-point expansion.", "The strongest bonds, judged by their lengths, form layers, and the shortest contact between those is H–H at 2.29 Å. Between atoms other than H it is C–C at 3.36 Å.", "No moments survive from a start with parallel spins.", "The band gap is indirect, from the zone-boundary point k = (0, 0, 0.5) to the zone-boundary point k = (0, 0.5, 0). The least direct gap lies at the zone-boundary point k = (0, 0, 0.5). Here k is in the reciprocal axes of the conventional cell."]}, "run_times": {"relaxation_and_ground_state": ["The learned potential PET-MAD, first guess at the structure, which DFT may not use (33 atoms): 19 s on 4 vCPUs (Intel Xeon).", "r²SCAN+rVV10 single point, 2 runs (33 atoms, 36 k-points, spin-polarised): 10 to 11 s each on 16 vCPUs (AMD EPYC).", "r²SCAN+rVV10 relaxation, 5 runs (33 atoms): from 8 s (36 k-points, 2 steps) to 36 s (36 k-points, 15 steps) on 16 vCPUs (AMD EPYC), summing to 90 s.", "r²SCAN+rVV10 single point with band energies, 2 runs (33 atoms, 36 k-points): 9 s (bands at 45 k-points) and 19 s (bands at 144 k-points) on 16 vCPUs (AMD EPYC).", "Together these used 38 vCPU-minutes."]}}